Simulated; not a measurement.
{"formula": "Fr2KCrCl6", "space_group": "Fm-3m", "property": "refractive index and optical absorption", "method": {"name": "r²SCAN+U+rVV10 by independent particles, moved to HSE06's gap, without excitons, local fields, phonons or spin–orbit coupling", "program": "dft", "known_error": "We have no test on magnets, and in our tests on 54 other crystals with direct gaps over 1.2 eV, it missed the refractive index measured below the gap by 3% on average."}, "notes": ["In a magnet one shift for all transitions is crude, and those within an ion's own shell, which colour many such crystals, are missing.", "The onsets share the error of HSE06's gap. In our tests on 44 magnetic insulators of 3d metals, HSE06 missed the measured gap, mostly an edge of absorption, by 0.7 eV on average, and was usually too wide.", "The remaining notes are on the crystal's structure and ground state.", "Nearly all the compounds of Fr from which the hull is built are copies of like elements' compounds, so a missing competing phase is likelier than usual.", "In our tests on five chlorides and bromides, the gap in r²SCAN with a U was up to 1.5 eV too narrow.", "r²SCAN+U+rVV10 can choose the wrong magnetic order, or give one to a crystal that really has none."], "caution": "Some of these results are doubtful; see the notes after them.", "structure": {"cell": {"a": 10.63}, "sites": [["Fr", "8c", 0.25, 0.25, 0.25], ["K", "4a", 0, 0, 0], ["Cr", "4b", 0.5, 0.5, 0.5], ["Cl", "24e", 0.278, 0, 0]], "relaxed_in": "r²SCAN+U+rVV10 (U = 1 eV on Cr)", "starting_structure": "a guess, made by putting other elements into another crystal's structure, with its cell estimated from like compounds, by learned potentials and a fit to DFT's volumes"}, "values": {"refractive_index_at_long_wavelengths": 1.74, "electronic_permittivity": 3.03, "refractive_index_at_589_nm": 1.77, "abbe_number": 33, "onset_of_direct_absorption_at_1_per_μm_eV": 4.45, "onset_above_band_gap_eV": 0.29, "onset_of_direct_absorption_at_10_per_μm_eV": 4.74, "direct_absorption_at_589_nm_per_μm": 0, "efficiency_of_an_ideal_solar_cell_0.5_μm_thick_by_direct_absorption_percent": 0.0}, "ground_state": {"method": "r²SCAN+U+rVV10", "program": "dft", "energy_above_hull_meV_per_atom": 0, "magnetic_order": "antiferromagnetic"}, "notes_on_the_results": {"notes": ["Every transition is moved up by 1.14 eV, which makes the least direct gap 4.19 eV, as in HSE06. The band gap in HSE06 is 4.16 eV, and without phonons nothing is absorbed between the two.", "The transition across r²SCAN+U+rVV10's least direct gap is forbidden or nearly so: its Kane energy 2|p|²/m is under 0.01 eV. The first transition at that point whose mean Kane energy is 1 eV or more lies 1.97 eV higher.", "Some polarisation reaches 1 per μm at 4.40 eV, and at 4.54 eV all of them do, a spread of 0.15 eV.", "Up to 11 eV, the mean ε₂, smoothed by 0.1 eV, has peaks of 1.7 at 4.9 eV, 6.0 at 6.5 eV, 2.8 at 7.9 eV and 3.6 at 9.7 eV.", "The order of its spins splits polarisations that the given structure makes alike, so the spread of the onsets is unsure, and the birefringence may owe something to that order.", "The remaining notes are on the crystal's structure and ground state.", "The spins lie 7.5 Å or more apart and hardly couple, so they would be paramagnetic at all but the lowest temperatures."]}, "run_times": {"this_property": ["HSE06 single point with band energies (20 atoms, 8 k-points, bands at 1 k-point, spin-polarised): 18 s on 32 vCPUs (AMD EPYC).", "r²SCAN+U+rVV10 single point with independent-particle optics, 2 runs (20 atoms, 64 k-points, spin-polarised): 77 s (1 k-point for the optics, 54 empty bands) and 14 min (115 empty bands, k·p interpolation between the k-points) on 16 vCPUs (Intel Xeon).", "Together these used 4.2 vCPU-hours."]}}